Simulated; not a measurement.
{"material": "GaN with Mg on 4.17% of the cation sites and Nb on 2.08% of the cation sites, stress-free", "series": ["GaN with 2 X on cation sites and 1 Nb on cation sites, in a cell of 48 formula units, stress-free: the element X changes", "GaN with 2 Mg on cation sites and 1 X on cation sites, in a cell of 48 formula units, stress-free: the element X changes", "GaN with 2n Mg on cation sites and n Nb on cation sites, in a cell of 48 formula units, stress-free: the number n changes"], "method": "Plane-wave PAW DFT in our DFT code, with static nuclei, in a neutral periodic cell of 48 formula units, Ga45Mg2NbN48. Structures were searched with the learned potential PET-MAD, which also proposed the steps, and relaxed on r²SCAN+rVV10's forces at the k-point (¼, ¼, ¼). Values in r²SCAN, PBEsol and LDA are each relaxed again in that functional, on its own lattice, and HSE06's are single points on the r²SCAN+rVV10 structures. Energies, gaps and charges are taken on four k-points that include Γ, after a search for lower electronic states, which also tries spin in the main method, and in the others if the gap is narrow. A gap is between the last filled and the first empty level there, a defect's included. The smooth cutoff is centred at 570 eV, or 510 eV in HSE06. The cell's size and c/a are free, and it keeps its hexagonal shape. The cations are in one fixed quasi-random arrangement. VASP 6.6.1 repeated the r²SCAN+rVV10 points at (¼, ¼, ¼) and 600 eV. Coordinations are Hoppe's effective ones, with their weighted bond lengths. The dopants' and vacancies' sites aren't searched again in the reversed state, so it can differ in energy. Uniform reversal is a climbing elastic band on which the columns of atoms along c are held in step. The atoms are otherwise free. A barrier is its top over the starting state. That top wasn't tested for a second unstable direction, so a lower way may lie beside it. The polarisation is half the charge that a reversal moves along c, by Berry phases. Those phases, and the images' and the reversed state's energies, are at (¼, ¼, ¼). The steepest slope is the field along c at which the band's own path would run downhill throughout. Nothing is relaxed in a field, so it only estimates the intrinsic coercive field. Real films switch by nuclei and moving walls, at lower fields. The free path holds no atoms, and its barrier depends on the cell's size. It was searched with PET-MAD, on which its way between the saddles rests. The other methods have only the saddle that is highest in the main one.", "known_errors": ["The checks against measurements give mean differences, for r²SCAN+rVV10 unless another method is named. Our marks were set beforehand. A value's is in brackets, and changes between compositions or stresses have to be within 50% of their size, with 80% going the right way.", "The polarisation, against the remanent one of AlScN, AlBN, AlYN, AlGdN, GaScN and ZnMgO films: 7% off on 15 values (mark 10%); the changes are 37% off; 6 of 6 go the right way. This met our marks.", "The steepest slope of a uniform reversal's energy against its polarisation, in stress-free cells, against alloy films' coercive fields: 4.0 times as large on 9 values (mark 50%). This missed our marks. In clamped AlScN it's 6 times. Films switch by nuclei and moving walls.", "That slope's relative changes, against those of coercive fields: the changes are 39% off; 12 of 14 go the right way. This met our marks.", "Barriers have no measured values. Other dopants weren't checked, nor the effects of vacancies.", "VASP's r²SCAN+rVV10 differs by 1% on 6 barriers (of 228 meV per formula unit on average).", "In undoped crystals, on 24 barriers (of 409 meV per formula unit on average), the differences from the RPA are 3% for r²SCAN+rVV10, 4% for r²SCAN, 8% for PBEsol, 4% for LDA and 2% for HSE06.", "The free path is searched twice, the second time harder, and the lower sound one is kept. ", "Our DFT code warns that the Berry phases' mesh is coarse, but 2×2×4 k-points changed 7 polarisations by 0.2% at most.", "Another quasi-random arrangement of the dopants changed 12 uniform barriers by 4% on average, and 19 meV per formula unit at most."], "starting_state": {"r²SCAN+rVV10": {"a_A": 3.191, "c_A": 5.183, "c_over_a": 1.624, "mean_u": 0.3774, "least_and_most_buckling_of_a_column_A": [0.59, 0.66], "volume_per_cation_site_A3": 22.85, "by_element": {"Ga": {"coordination": 4.0, "bond_A": 1.945, "bader_charge_e": 1.66}, "Mg": {"coordination": 4.0, "bond_A": 2.039, "bader_charge_e": 1.7}, "Nb": {"coordination": 4.0, "bond_A": 1.95, "bader_charge_e": 2.38}, "N": {"coordination": 4.0, "bond_A": 1.949, "bader_charge_e": -1.68}}}, "gap_eV": {"r²SCAN+rVV10": 2.33, "HSE06": 3.21}}, "uniform_reversal": {"by the layered hexagonal structure": {"motion": "Each buckled layer flattens, and buckles the other way.", "barrier_meV_per_formula_unit": {"r²SCAN+rVV10": 431.0, "r²SCAN": 437.3, "PBEsol": 409.9, "LDA": 425.3, "HSE06": 432.2, "r²SCAN+rVV10 in VASP": 433.1}, "polarisation_uC_per_cm2": {"r²SCAN+rVV10": 132.5, "r²SCAN": 131.9, "PBEsol": 132.1, "LDA": 134.8}, "steepest_slope_as_a_field_there_and_back_MV_per_cm": {"r²SCAN+rVV10": [37.1, 37.2], "r²SCAN": [36.0, 36.1], "PBEsol": [35.6, 35.7], "LDA": [36.9, 37.0]}, "reversed_state's_energy_meV_per_formula_unit": {"r²SCAN+rVV10": 0.4, "r²SCAN": 0.4, "PBEsol": 0.4, "LDA": 0.5}, "r²SCAN+rVV10": {"anions'_mean_travel_against_the_cations_A": 1.27, "effective_charge_of_an_anion_over_that_travel_e": -2.97, "images": {"charge_switched_uC_per_cm2": [0.0, 6.9, 18.3, 36.9, 63.5, 96.3, 132.6, 168.8, 201.7, 228.2, 246.6, 258.1, 265.0], "energy_meV_per_formula_unit": [0.0, 23.0, 83.5, 174.0, 287.2, 389.8, 431.4, 389.9, 287.1, 174.0, 84.0, 23.3, 0.4], "largest_force_left_eV_per_A": 0.07}}, "top": {"r²SCAN+rVV10": {"a_A": 3.316, "c_A": 4.689, "c_over_a": 1.414, "mean_u": 0.5, "least_and_most_buckling_of_a_column_A": [0.0, 0.0], "volume_per_cation_site_A3": 22.33, "by_element": {"Ga": {"coordination": 3.5, "bond_A": 1.941, "bader_charge_e": 1.7}, "Mg": {"coordination": 4.0, "bond_A": 2.063, "bader_charge_e": 1.71}, "Nb": {"coordination": 4.0, "bond_A": 1.972, "bader_charge_e": 2.4}, "N": {"coordination": 3.6, "bond_A": 1.946, "bader_charge_e": -1.72}}}, "gap_eV": {"r²SCAN+rVV10": 1.87, "HSE06": 2.7}}}}, "lowest_free_path_found": {"search": "PET-MAD relaxed 10 paths, towards 1 reversed state. The one that was kept, by its r²SCAN+rVV10 top, began as the route by the layered hexagonal structure, taken by single columns. It has 21 high summits in PET-MAD, of which r²SCAN+rVV10 refined 1.", "barrier_meV_per_formula_unit": {"r²SCAN+rVV10": 115.2, "r²SCAN": 109.7, "PBEsol": 107.7, "LDA": 114.8, "HSE06": 106.5, "r²SCAN+rVV10 in VASP": 116.1}, "r²SCAN+rVV10": {"barrier_eV_per_cell": 5.53, "barrier_over_the_lowest_uniform_one": 0.27, "columns_at_the_top": {"under a fifth of the way": 18, "on their way": 1, "over four fifths of the way": 5}}, "top": {"r²SCAN+rVV10": {"a_A": 3.208, "c_A": 5.241, "c_over_a": 1.634, "mean_u": 0.432, "least_and_most_buckling_of_a_column_A": [-0.66, 0.68], "volume_per_cation_site_A3": 23.36, "by_element": {"Ga": {"coordination": 3.9, "bond_A": 1.941, "bader_charge_e": 1.67}, "Mg": {"coordination": 3.9, "bond_A": 2.036, "bader_charge_e": 1.7}, "Nb": {"coordination": 4.0, "bond_A": 1.945, "bader_charge_e": 2.38}, "N": {"coordination": 3.9, "bond_A": 1.945, "bader_charge_e": -1.68}}}, "gap_eV": {"r²SCAN+rVV10": 2.2, "HSE06": 3.06}}}, "changes": {"from": "GaN, stress-free", "the barrier to uniform reversal by the layered hexagonal structure, in meV per formula unit": {"r²SCAN+rVV10": -59.2, "r²SCAN": -58.1, "PBEsol": -58.2, "LDA": -61.7, "HSE06": -57.5, "methods_agree_on_the_sign": "yes"}, "the barrier on the lowest free path found, in meV per formula unit": {"r²SCAN+rVV10": -11.0, "r²SCAN": -10.3, "PBEsol": -10.8, "LDA": -11.8, "HSE06": -9.9, "methods_agree_on_the_sign": "yes"}, "the polarisation that reverses by the layered hexagonal structure, in μC/cm²": {"r²SCAN+rVV10": -1.7, "r²SCAN": -1.6, "PBEsol": -1.6, "LDA": -1.8, "methods_agree_on_the_sign": "yes"}}, "r²SCAN+rVV10_structure_at_the_top_by_the_layered_hexagonal_structure": {"cell_A": [[9.949, 0.0, 0.0], [0.0, 11.488, 0.0], [0.0, 0.0, 9.378]], "fractional_positions": {"Ga": "0.0030 0.0004 0.9710; 0.1692 0.2491 0.9700; 0.0013 0.1677 0.2182; 0.1685 0.4168 0.2179; 0.9988 0.0008 0.4677; 0.1661 0.2532 0.4690; 0.0006 0.1679 0.7206; 0.1649 0.4166 0.7207; 0.0001 0.4991 0.9727; 0.1671 0.7531 0.9708; 0.0030 0.6657 0.2177; 0.1675 0.9177 0.2299; 0.9986 0.4990 0.4660; 0.1642 0.7488 0.4680; 0.0026 0.6644 0.7209; 0.1659 0.9176 0.7087; 0.3327 0.0006 0.9705; 0.4981 0.2484 0.9584; 0.3344 0.1674 0.2304; 0.4968 0.4132 0.2183; 0.5010 0.2524 0.4801; 0.3323 0.1638 0.7085; 0.3339 0.4999 0.9603; 0.4975 0.7528 0.9558; 0.3302 0.6642 0.2190; 0.4977 0.9192 0.2299; 0.3337 0.4998 0.4783; 0.5002 0.7486 0.4829; 0.3279 0.6671 0.7195; 0.4994 0.9199 0.7090; 0.6646 0.9989 0.9723; 0.8327 0.2484 0.9709; 0.6641 0.1672 0.2180; 0.8338 0.4138 0.2178; 0.6688 0.9993 0.4666; 0.8327 0.2483 0.4677; 0.6670 0.1638 0.7206; 0.8378 0.4149 0.7209; 0.6657 0.4976 0.9483; 0.8358 0.7516 0.9578; 0.8350 0.9201 0.2174; 0.6675 0.4977 0.4904; 0.8359 0.7517 0.4810; 0.6694 0.6690 0.7200; 0.8350 0.9206 0.7213", "Mg": "0.3328 0.0006 0.4683; 0.4978 0.4152 0.7202", "Nb": "0.6663 0.6653 0.2183", "N": "0.0009 0.0015 0.2180; 0.1667 0.2506 0.2188; 0.0001 0.1673 0.4698; 0.1650 0.4195 0.4674; 0.0000 0.0014 0.7208; 0.1666 0.2506 0.7201; 0.0002 0.1673 0.9690; 0.1669 0.4167 0.9713; 0.9993 0.4998 0.2168; 0.1666 0.7500 0.2189; 0.9974 0.6649 0.4681; 0.1581 0.9124 0.4682; 0.9995 0.4997 0.7219; 0.1643 0.7514 0.7199; 0.9998 0.6670 0.9706; 0.1668 0.9171 0.9707; 0.3328 0.0007 0.2191; 0.5001 0.2493 0.2186; 0.3329 0.1755 0.4695; 0.5023 0.4194 0.4665; 0.3322 0.9976 0.7202; 0.5006 0.2416 0.7197; 0.3331 0.1660 0.9697; 0.5009 0.4168 0.9717; 0.3338 0.5000 0.2192; 0.4986 0.7492 0.2193; 0.3336 0.6676 0.4678; 0.5081 0.9113 0.4677; 0.3254 0.5041 0.7193; 0.5011 0.7489 0.7189; 0.3338 0.6679 0.9707; 0.4993 0.9158 0.9715; 0.6665 0.9995 0.2178; 0.8329 0.2484 0.2189; 0.6668 0.1655 0.4687; 0.8321 0.4157 0.4647; 0.6681 0.9976 0.7211; 0.8328 0.2500 0.7198; 0.6666 0.1655 0.9699; 0.8317 0.4164 0.9740; 0.6660 0.4993 0.2183; 0.8349 0.7504 0.2187; 0.6692 0.6652 0.4600; 0.8340 0.9159 0.4655; 0.6757 0.5054 0.7203; 0.8349 0.7520 0.7199; 0.6667 0.6672 0.9781; 0.8341 0.9164 0.9732"}}, "run_times": ["one route's r²SCAN+rVV10 relaxations and elastic bands in our DFT code, with starts and steps from PET-MAD (96 atoms): 754 s on 8 vCPUs (AMD EPYC).", "a search for paths with PET-MAD, and its r²SCAN+rVV10 saddles in our DFT code, 2 runs (96 atoms): 4,384 to 7,935 s each on 8 vCPUs (AMD EPYC, Intel Xeon).", "r²SCAN+rVV10 single points in our DFT code, with a search for lower electronic states and Bader charges (96 atoms): 714 s on 8 vCPUs (AMD EPYC).", "the phases, bands and saddle relaxed again in r²SCAN, in our DFT code, with steps from PET-MAD (96 atoms): 607 s on 8 vCPUs (AMD EPYC).", "r²SCAN single points in our DFT code, with a search for lower electronic states (96 atoms): 305 s on 8 vCPUs (Intel Xeon).", "the phases, bands and saddle relaxed again in PBEsol, in our DFT code, with steps from PET-MAD (96 atoms): 441 s on 8 vCPUs (Intel Xeon).", "PBEsol single points in our DFT code, with a search for lower electronic states (96 atoms): 177 s on 8 vCPUs (Intel Xeon).", "the phases, bands and saddle relaxed again in LDA, in our DFT code, with steps from PET-MAD (96 atoms): 569 s on 8 vCPUs (Intel Xeon).", "LDA single points in our DFT code, with a search for lower electronic states (96 atoms): 129 s on 8 vCPUs (AMD EPYC).", "HSE06 single points in our DFT code, with a search for lower electronic states (96 atoms): 2,392 s on 16 vCPUs (Intel Xeon).", "r²SCAN+rVV10 single points in our DFT code, with a search for lower electronic states and Berry phases (96 atoms): 1,436 s on 8 vCPUs (Intel Xeon).", "r²SCAN single points in our DFT code, with a search for lower electronic states and Berry phases (96 atoms): 1,884 s on 8 vCPUs (Intel Xeon).", "PBEsol single points in our DFT code, with a search for lower electronic states and Berry phases (96 atoms): 238 s on 8 vCPUs (Intel Xeon).", "LDA single points in our DFT code, with a search for lower electronic states and Berry phases (96 atoms): 124 s on 8 vCPUs (AMD EPYC)."]}